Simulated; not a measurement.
{"formula": "Pd4Sn3Ge", "space_group": "Pm", "property": "relaxed structure and formation energy", "method": {"name": "r²SCAN", "program": "dft", "known_error": "On alloys and other crystals with few anions or none in our tests, it missed measured formation enthalpies by 0.05 eV per atom and volumes by 1.5% on average. Its competing phases and elements may have used any of our builds. Put on one zero, their energies agreed within 0.13 meV per atom in nine of ten, but about one magnetic run in fifty ended in another state."}, "notes": ["A learned potential took the relaxation's first steps, and DFT finished it. No distortion of lower symmetry was looked for, except any that an order of spins or orbitals brings, so the crystal may be unstable against one.", "The values with spin–orbit coupling rest on a further run, with no atom moved. All the others leave it out.", "The hull is built from a list of measured and predicted phases of these elements, in the same method. Most of those were relaxed by a learned potential and then loosely by DFT, which in a few left the potential's cell as it was.", "In our tests the cohesive energies of 22 transition metals missed by 0.4 eV per atom on average, and a compound carries its elements' errors in proportion.", "The states at the Fermi level are averaged over about 0.1 eV.", "A label such as Pd1 counts that element's sites, in the structure's order.", "The formation energy is relative to fcc Pd (ferromagnetic in r²SCAN, unlike the real metal; the moments lower that metal by about 10 meV per Pd atom), grey Sn and diamond Ge.", "Our list of phases has no other structure of this formula, so none was compared.", "r²SCAN puts grey tin, the reference for Sn, about 0.1 eV per atom too far below white tin, the metal (against the real difference in Mehl et al., arXiv:2010.07168). So a metal's formation energy can be about 0.1 eV too high for each Sn atom, as our fit to measured intermetallics also finds, with a wide scatter. That changes its energy above the hull only where elemental Sn is a competing phase."], "structure": {"cell": {"a": 6.073, "b": 3.812, "c": 6.45, "beta": 90.26}, "sites": [["Pd", "1a", 0, 0, 0], ["Pd", "1a", 0.4711, 0, 0.109], ["Pd", "1b", 0.0044, 0.5, 0.6013], ["Pd", "1b", 0.4915, 0.5, 0.473], ["Sn", "1a", 0.3056, 0, 0.707], ["Sn", "1a", 0.8031, 0, 0.3795], ["Sn", "1b", 0.69, 0.5, 0.8875], ["Ge", "1b", 0.186, 0.5, 0.211]], "relaxed_in": "r²SCAN", "before_relaxation": {"source": "a calculated one from the Open Quantum Materials Database", "space_group": "Pm", "cell": {"a": 6.136, "b": 3.885, "c": 6.418, "beta": 90.29}, "sites": [["Pd", "1a", 0, 0, 0], ["Pd", "1a", 0.4709, 0, 0.1164], ["Pd", "1b", 0.008, 0.5, 0.6099], ["Pd", "1b", 0.4978, 0.5, 0.4753], ["Sn", "1a", 0.3102, 0, 0.7055], ["Sn", "1a", 0.8073, 0, 0.3876], ["Sn", "1b", 0.6893, 0.5, 0.8962], ["Ge", "1b", 0.1873, 0.5, 0.2092]]}}, "values": {"formation_energy_eV_per_atom": -0.469, "energy_above_hull_meV_per_atom": 13, "cohesive_energy_eV_per_atom": 4.23, "band_gap_eV": 0.0, "states_at_fermi_level_per_eV_per_atom": 0.26, "unenhanced_sommerfeld_coefficient_mJ_per_K2_per_mol_of_atoms": 0.62, "density_g_per_cm3": 9.5, "volume_Å3_per_atom": 18.67, "magnetic_order": "none", "formation_energy_with_spin_orbit_eV_per_atom": -0.464, "band_gap_with_spin_orbit_eV": 0.0, "states_at_fermi_level_with_spin_orbit_per_eV_per_atom": 0.27, "dimensions_of_bonding": 3, "is_polar": true, "nearest_neighbours_Å": {"Pd–Ge": 2.5, "Pd–Sn": 2.65}, "neighbours": {"Pd1": "2 Ge at 2.60 Å, 4 Sn (1 at 2.65, 1 at 2.73 and 2 at 2.77 Å) and 4 Pd (1 at 2.94, 2 at 3.20 and 1 at 3.29 Å)", "Pd2": "2 Ge at 2.66 Å, 4 Sn (1 at 2.66, 2 at 2.73 and 1 at 2.78 Å) and 3 Pd (1 at 2.94 and 2 at 3.03 Å)", "Pd3": "5 Sn (1 at 2.66, 2 at 2.68 and 2 at 2.73 Å), 1 Ge at 2.75 Å and 4 Pd (1 at 3.08, 2 at 3.20 and 1 at 3.22 Å)", "Pd4": "1 Ge at 2.50 Å, 5 Sn (2 at 2.68, 2 at 2.75 and 1 at 2.93 Å) and 3 Pd (2 at 3.03 and 1 at 3.08 Å)", "Sn1": "6 Pd at 2.65 to 2.78 Å and 2 Sn at 3.23 Å", "Sn2": "6 Pd at 2.66 to 2.75 Å and 2 Ge at 3.20 Å", "Sn3": "6 Pd at 2.66 to 2.93 Å and 2 Sn at 3.23 Å", "Ge": "6 Pd at 2.50 to 2.75 Å and 2 Sn at 3.20 Å"}, "shortest_distances_of_other_pairs_Å": {"Ge–Ge": 3.81}, "lowest_mixture_of_other_formulas": [{"formula": "PdSn", "space_group": "Pnma", "share_of_atoms": 0.75, "formation_energy_eV_per_atom": -0.503, "structure_is_from": "the Materials Project"}, {"formula": "PdGe", "space_group": "Pnma", "share_of_atoms": 0.25, "formation_energy_eV_per_atom": -0.418, "structure_is_from": "the Materials Project"}], "energy_above_that_mixture_meV_per_atom": 13}, "notes_on_the_results": {"notes": ["The relaxed crystal is itself among the listed phases, one from OQMD.", "No lower state came from starting with parallel spins."]}, "run_times": {"relaxation_and_ground_state": ["The learned potential PET-MAD, first guess at the structure, which DFT may not use (8 atoms): 11 s on 4 vCPUs (AMD EPYC).", "r²SCAN single point, 4 runs (8 atoms): from 14 s (60 k-points, spin-polarised) to 34 s (216 k-points, spin-polarised, light settings) on 4 vCPUs (AMD EPYC), summing to 86 s.", "r²SCAN single point (8 atoms, 560 k-points): 15 s on 16 vCPUs (AMD EPYC).", "r²SCAN relaxation, 2 runs (8 atoms): 13 s (240 k-points, 6 steps) and 22 s (560 k-points, 4 steps) on 16 vCPUs (AMD EPYC).", "r²SCAN single point with band energies (8 atoms, 288 k-points, bands at 395 k-points): 19 s on 16 vCPUs (AMD EPYC).", "r²SCAN single point with density of states (8 atoms, 128 k-points, 1,024-point k-mesh for the density of states): 21 s on 16 vCPUs (AMD EPYC).", "r²SCAN+SOC single point with density of states (8 atoms, 128 k-points, 1,024-point k-mesh for the density of states): 41 s on 16 vCPUs (AMD EPYC).", "Together these used 41 vCPU-minutes."]}}